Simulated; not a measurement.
{"formula": "Sr2Al2O5", "space_group": "Ima2", "property": "point defect", "of": {"defect": "Si on Al's site", "site": ["Al", "4b", 0.25, 0.572, 0.0237]}, "method": {"name": "HSE06 supercell at one k-point, with the atoms held where r²SCAN left them after a search in PBEsol, and corrected for its size", "program": "VASP 6.6.1, with our DFT code for the band gap and the permittivities, and pydefect 0.10.1 for the correction", "known_error": "Twenty donors' levels were 0.13 eV from measured ones on average, but the eight deeper than 0.1 eV were 0.3 off and the worst 1.2."}, "notes": ["Charges from +1 to −1 were calculated, in a supercell of 90 atoms whose images lie 11.4 Å apart. There, at one mean-value k-point, away from Γ, VASP relaxed eleven defect structures with PBEsol, and then, with r²SCAN, the best at each charge that the defect held. A relaxation stops, often at its first step in the second functional, once it is predicted to gain under 4 meV more in the first or 8 meV in the second, and that gain is counted. One that runs out of steps may have up to 50 meV left. The size correction (after Kumagai and Oba) uses a static permittivity of 11 to 21 by axis. Of two sites it is on the one that is lowest at a charge of +1, by 1.40 eV in PBEsol. Its other charges were started only there, and on another site its levels may differ.", "Only the nearest neighbours are listed, so longer bonds may be left out.", "The remaining notes are on the crystal's structure and ground state.", "The gap in r²SCAN is typically 20 to 30% too narrow, by our tests."], "caution": "Some of these results are doubtful; see the notes after them.", "structure": {"cell": {"a": 14.867, "b": 5.547, "c": 5.423}, "sites": [["Sr", "8c", 0.1116, 0.0122, 0], ["Al", "4a", 0, 0, 0.4963], ["Al", "4b", 0.25, 0.572, 0.0237], ["O", "4b", 0.25, 0.6739, 0.33], ["O", "8c", 0.0072, 0.7478, 0.2474], ["O", "8c", 0.1414, 0.0489, 0.4858]], "relaxed_in": "r²SCAN", "starting_structure": "a calculated one from the Alexandria database"}, "values": {"host_band_gap_eV": 4.57, "stable_charges": null, "transition_levels": [{"charges": "+1/-1", "above_valence_band_eV": null, "below_conduction_band_eV": null}]}, "ground_state": {"method": "r²SCAN", "program": "our DFT code", "energy_above_hull_meV_per_atom": 52, "magnetic_order": "none"}, "notes_on_the_results": {"notes": ["VASP then ran HSE06 on two of the defect's structures and on the perfect cell, with the atoms held. Those are the states that were stable in r²SCAN or might become so, and the hybrid hasn't tested any other charge. The valence-band top is the perfect cell's highest level, moved by r²SCAN's step from its k-point to the true top, and the gap of 4.6 eV is HSE06's by our DFT code.", "The study in r²SCAN has these doubts. At a charge of −1, but for the move of the conduction-band bottom to HSE06's, electrons are bound hardly more deeply than in the perfect crystal, if at all, and may lie on the host. So that charge isn't counted. Whether a charge more negative than 0 is stable isn't known, since that turns on an energy that this method can't give. The hybrid ran only on its structures, so a level beside a charge of −1 isn't settled here either.", "As the Fermi level rises through the gap, the defect's charge seems to go from +1 to −1. (+1/−1) isn't settled: at a charge of 0, the search for a trapped electron found only one that has at most a quarter of its orbital on any one atom, and whose depth this method can't give. Such a carrier can still be a small polaron that one atom shares with its neighbours. By r²SCAN or r²SCAN+rVV10, with the self-interaction taken out, most that we examined had over two thirds of their orbital on seven atoms. Whatever that state's energy, the charges +1 and −1 cross 4.19 eV above the valence-band top and 0.38 eV below the conduction-band bottom, so the donor level is at least that deep. The charge of −1 may not be stable at all, since the state at a charge of 0 may lie lower.", "Counting from the valence-band top, the study from r²SCAN's energies, in the same gap, has (+1/−1) unsettled at 4.14 eV. Not all of that study's levels are settled.", "At a charge of +1, it has 4 O at 1.61 to 1.65 Å, where Al had 4 O at 1.76 Å. At a charge of −1, it has 4 O at 1.60 to 1.64 Å, where Al had 4 O at 1.76 Å.", "HSE06 often makes so wide a gap too narrow, by a few tenths of an eV or, in the widest, by over 2 eV, so levels may lie further from one edge or both than is given, and one just inside the true gap may be missed."]}, "run_times": {"this_property": ["Our DFT code, r²SCAN single point (18 atoms, 36 k-points): 7 s on 4 vCPUs (AMD EPYC 9R45).", "Our DFT code, HSE06 single point (18 atoms, 32 k-points): 43 s on 16 vCPUs (Intel Xeon).", "Our DFT code, r²SCAN single point with band energies (18 atoms, 128 k-points, bands at 4 k-points): 37 s on 4 vCPUs (Intel Xeon Platinum 8259CL).", "Our DFT code, r²SCAN DFPT Γ-point phonons, permittivity and Born charges with their ground state (18 atoms, 36 k-points, further k-points of its own for the field's response): 77 s on 4 vCPUs (AMD EPYC).", "pydefect, finite-size charge corrections, 19 runs: 2 to 3 s each on 4 vCPUs (AMD EPYC), summing to 44 s.", "Its runs, timed or not, include those on the perfect crystal, and the semilocal search for the defect's structures."]}}